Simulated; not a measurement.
{"formula": "Ca2Cu2Sn", "space_group": "Immm", "property": "plasma frequency and Fermi velocity", "method": {"name": "r²SCAN", "program": "The DFT code and BoltzTraP2 26.3.1", "known_error": "In our tests on 28 metals, its plasma frequencies missed the measured ones by 13% in the median and were mostly too high, most of all in the magnets Fe and FeSn, at 1.7 and 2.6 times the measured."}, "notes": ["BoltzTraP2 interpolated the bands from 2158 irreducible k-points. The sums over the Fermi surface are at 300 K, without spin–orbit coupling. The plasma frequency is Drude's, unscreened. All electrons are taken to have one mean free path λ, which isn't calculated. Correlations that make electrons heavier are left out."], "values": {"plasma_frequency_eV": 3.2, "rms_fermi_velocity_1e5_m_per_s": 5.56, "resistivity_times_mean_free_path_1e-16_ohm_m2": 28.8, "lowest_plasma_frequency_eV": 3.01, "highest_plasma_frequency_eV": 3.48, "resistivity_times_mean_free_path_along_best_axis_1e-16_ohm_m2": 26.5, "resistivity_times_mean_free_path_along_worst_axis_1e-16_ohm_m2": 30.7}, "structure": {"cell": {"a": 4.456, "b": 5.624, "c": 8.726}, "sites": [["Ca", "4i", 0, 0, 0.2997], ["Cu", "4g", 0, 0.2813, 0], ["Sn", "2b", 0, 0.5, 0.5]], "relaxed_in": "r²SCAN", "starting_structure": "a calculated one from the Alexandria database"}, "ground_state": {"method": "r²SCAN", "program": "dft", "energy_above_hull_meV_per_atom": 71, "magnetic_order": "none"}, "notes_on_the_results": {"notes": ["The plasma frequency is 3.48 eV along a, 3.08 along c and 3.01 along b, with a root mean square of 3.20. On their own k-mesh, these sums have 0.28 states per eV and atom at the Fermi level.", "The resistivity times λ is 26.5 × 10⁻¹⁶ Ω m² along a, 29.6 along c and 30.7 along b, with a harmonic mean of 28.8."]}, "run_times": {"this_property": ["r²SCAN single point with band energies, 5 runs (5 atoms, 480 k-points): from 19 s (bands at 130 k-points) to 40 s (bands at 320 k-points) on 4 vCPUs, summing to 2.2 min.", "r²SCAN single point with band energies, 2 runs (5 atoms, 480 k-points): 11 s (bands at 908 k-points) and 23 s (bands at 2,158 k-points) on 16 vCPUs (AMD EPYC).", "BoltzTraP2, band interpolation and Boltzmann transport, 4 runs (5 atoms, 4 bands): from 8 s (130 irreducible k-points) to 25 s (2,158 irreducible k-points) on 4 vCPUs (Intel Xeon), summing to 50 s.", "Together these used 21 vCPU-minutes."]}}